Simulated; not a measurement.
{"formula": "KEr(SO4)2", "space_group": "P2_1/c", "property": "orbital make-up of the electronic states", "method": {"name": "r²SCAN, with Löwdin's projections of the states", "program": "our DFT code", "known_error": "In our tests on 61 crystals, our DFT code and VASP agreed within 0.05 eV on a centre and 1 point on a share nine times in ten, but another choice of orbitals often changes a share by 10 to 60% of itself, and typically moves a centre by 0.1 eV, or by 0.3 for an early metal's d and 0.7 for a metal's p."}, "notes": ["Our DFT code projects the states on free atoms' orbitals, made orthogonal by Löwdin's method, and our own script averages over energy, so counts and shares are approximate.", "A shell's centre is the mean energy of the middle 80% of its filled states, over all its element's atoms, and its marks are the means around their 10% and 90% points. Its count includes its share of the bonds, so a formally empty shell has one too.", "What a shell has below the lowest energy that is counted, as in the 2s bands of N, O and F, is left out, so its count can be short.", "Energies are from the valence-band top, and states are counted down to −12 eV, or −17 for K 3p. A shell may have gaps between its marks, so its centre is a mean and needn't be a level. Weight in a distant band can pull a mark far out, and the centre too.", "The shares of the highest filled and the lowest empty state are means over any states that are degenerate with them. Those within 0.3 eV can differ, since a flatter band nearby can outweigh that state.", "The rest of the states lies in shells that aren't named, such as most elements' outer s, or in no orbital, as between the atoms. Most metals' empty p shells aren't projected on, so their neighbours' counts and shares take in part of that weight.", "The d shell of Er is wide enough to take in part of the neighbours' states, so its weight in the filled states can be too high.", "The remaining notes are on the crystal's structure and ground state.", "Er is calculated as trivalent, with its 4f electrons held in the core, so their moment and levels are left out. Its PAW file is pslibrary's, regenerated with an added f projector that was set by agreement with VASP.", "The gap in r²SCAN is usually too narrow, but the 4f levels that are left out, above all Pr's and Tb's, can really lie inside a wide gap, and make the real one narrower still."], "caution": "The crystal's structure or ground state is in some doubt; see the notes after the results.", "structure": {"cell": {"a": 5.424, "b": 13.317, "c": 10.005, "beta": 119.7}, "sites": [["K", "4e", 0.08, 0.087, 0.3345], ["Er", "4e", 0.4115, 0.65, 0.6941], ["S", "4e", 0.1418, 0.6619, 0.8942], ["S", "4e", 0.3279, 0.1158, 0.0765], ["O", "4e", 0.0255, 0.0973, 0.9669], ["O", "4e", 0.0835, 0.7326, 0.7691], ["O", "4e", 0.1147, 0.1014, 0.6426], ["O", "4e", 0.2425, 0.7099, 0.0442], ["O", "4e", 0.3664, 0.5931, 0.9018], ["O", "4e", 0.3556, 0.2137, 0.1517], ["O", "4e", 0.4381, 0.0353, 0.1933], ["O", "4e", 0.4894, 0.1175, 0.9934]], "relaxed_in": "r²SCAN", "starting_structure": "a calculated one from the Materials Project"}, "values": {"filled_shells": {"K 3p": {"electrons_per_atom": 6.0, "centre_eV": -10.83, "lower_mark_eV": -10.9, "upper_mark_eV": -10.7}, "Er 5d": {"electrons_per_atom": 1.2, "centre_eV": -4.26, "lower_mark_eV": -8.1, "upper_mark_eV": -0.9}, "S 3p": {"electrons_per_atom": 1.2, "centre_eV": -6.12, "lower_mark_eV": -6.6, "upper_mark_eV": -4.1}, "O 2p": {"electrons_per_atom": 4.9, "centre_eV": -2.75, "lower_mark_eV": -6.7, "upper_mark_eV": -0.3}}, "shares_within_0.3_eV_of_the_valence_band_top_percent": {"O 2p": 98, "Er 5d": 1, "the rest": 1}, "shares_within_0.3_eV_of_the_conduction_band_bottom_percent": {"Er 5d": 76, "O 2p": 6, "S 3p": 6, "the rest": 11}, "shares_of_the_highest_filled_state_percent": {"O 2p": 98, "Er 5d": 1, "the rest": 1}, "shares_of_the_lowest_empty_state_percent": {"Er 5d": 81, "S 3p": 8, "O 2p": 4, "the rest": 7}}, "ground_state": {"method": "r²SCAN", "program": "our DFT code", "energy_above_hull_meV_per_atom": 0, "magnetic_order_without_4f_moments": "none"}, "notes_on_the_results": {"notes": ["The highest energy at which K 3p holds most of the states is −10.75 eV, and the next band begins 1.20 eV above that.", "The remaining notes are on the crystal's structure and ground state.", "Learned potentials relaxed some other structures of this formula and put them higher, and DFT didn't calculate them, so one may still be lower."]}, "run_times": {"this_property": ["Our DFT code, r²SCAN single point with density of states (48 atoms, 45 k-points, 350-point k-mesh for the density of states): 2.6 min on 16 vCPUs (AMD EPYC)."]}}